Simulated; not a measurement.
{"formula": "CrRh4Zn3", "space_group": "Pmmm", "property": "altermagnetism and spin splitting", "method": {"name": "r²SCAN", "program": "dft", "known_error": "Its classing of a given order agreed with a second analysis for all 137 antiferromagnets in our tests, so it is as sure as the calculated order and structure."}, "notes": ["The remaining notes are on the crystal's structure and ground state.", "r²SCAN puts the magnetic metals Cr, Fe and Co too low in energy beside many of their compounds, so one that has been made can seem unstable, most of all where that element is among its competing phases.", "r²SCAN can give a metal moments that are too large, or that the real one lacks, and can choose the wrong order."], "structure": {"cell": {"a": 2.995, "b": 4.227, "c": 8.455}, "sites": [["Cr", "1a", 0, 0, 0], ["Rh", "1f", 0.5, 0.5, 0], ["Rh", "1h", 0.5, 0.5, 0.5], ["Rh", "2s", 0.5, 0, 0.2469], ["Zn", "1c", 0, 0, 0.5], ["Zn", "2r", 0, 0.5, 0.2504]], "relaxed_in": "r²SCAN", "starting_structure": "a calculated one from the Alexandria database"}, "values": {"is_altermagnet": false, "largest_spin_moment_within_a_sphere_μB": 2.73}, "ground_state": {"method": "r²SCAN", "program": "dft", "energy_above_hull_meV_per_atom": 25, "magnetic_order": "antiferromagnetic"}, "notes_on_the_results": {"notes": ["In the calculated order, spins are opposed in all of the Cr–Cr pairs at 3.00 Å and in all at 4.23 Å. The real crystal's pattern can be another.", "It isn't an altermagnet, since a translation takes one spin's atoms to the other's, which makes the two spins' bands the same at every k-point. None of the orders that were searched is one.", "The remaining notes are on the crystal's structure and ground state.", "The crystal lies 25 meV per atom above another structure of this formula, one built by analogy with a form of HoRh₄Zn₃, in space group P4/mmm."]}}